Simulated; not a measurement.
{"material": "amorphous Zr₅₈N₃₄Pd₈", "nominal_atomic_percent": {"N": 34.0, "Pd": 8.0, "Zr": 58.0}, "how_its_cells_were_made": "The learned potential PET-MAD-S 1.6 cooled 6 melts of about 100 atoms (starting temperature 3600 to 3900 K) at 83 to 770 K/ps, with its pressure corrected to DFT's, to 45% of their starting temperature, and then to 300 K in a few ps. VASP, in r²SCAN at one k-point, without spin, then relaxed each glass's atoms and volume at 0 K. Springs keep nitrogen atoms from pairing while a cell is hot, so a real melt might lose that nitrogen as gas. So fast a quench leaves more disorder than a real glass has, and the composition may really crystallise or unmix.", "cell": "Number 5 of 6. One cell's values scatter about the glass's.", "atoms_in_the_cell": {"N": 34, "Pd": 8, "Zr": 58}, "structure": {"method": "A learned potential's quench, relaxed in r²SCAN by VASP.", "cubic_cell_side_angstrom": 11.73, "positions_angstrom": {"N": [[8.68, 6.49, 9.48], [1.61, 10.79, 8.23], [8.81, 4.72, 7.36], [9.57, 7.94, 7.37], [4.35, 10.83, 4.68], [0.69, 3.51, 3.94], [5.23, 11.46, 0.74], [0.78, 6.74, 2.35], [9.16, 4.13, 11.53], [3.1, 1.85, 3.45], [5.53, 4.86, 7.36], [5.62, 5.24, 2.81], [0.16, 6.73, 6.5], [4.84, 2.65, 11.43], [10.42, 8.89, 3.88], [7.72, 10.19, 7.84], [0.0, 3.86, 0.97], [2.53, 1.12, 0.88], [7.53, 10.4, 4.64], [6.77, 2.44, 9.13], [6.26, 7.67, 8.63], [4.1, 9.23, 2.3], [0.05, 5.84, 10.31], [9.44, 6.77, 1.66], [8.53, 2.87, 5.32], [5.23, 3.47, 5.08], [6.57, 4.72, 11.21], [6.47, 0.98, 6.48], [3.24, 1.34, 6.45], [2.38, 9.32, 11.19], [9.18, 4.07, 2.99], [1.5, 9.01, 5.52], [10.12, 8.57, 11.32], [2.52, 5.29, 7.37]], "Pd": [[0.85, 2.83, 8.19], [9.68, 1.38, 10.26], [7.63, 1.13, 2.38], [11.4, 0.19, 2.07], [6.61, 8.18, 4.85], [3.7, 6.69, 11.26], [4.73, 8.44, 6.92], [10.67, 0.11, 6.14]], "Zr": [[11.14, 5.03, 2.81], [2.75, 0.94, 8.45], [1.59, 1.75, 5.14], [5.18, 0.76, 10.26], [10.23, 10.77, 11.6], [4.72, 1.34, 4.9], [9.09, 10.56, 3.01], [5.88, 10.54, 3.02], [1.53, 11.24, 11.69], [2.71, 2.55, 10.96], [0.31, 7.43, 4.41], [10.44, 2.44, 4.19], [5.68, 5.7, 5.14], [7.83, 5.26, 1.4], [7.69, 6.71, 7.45], [8.96, 9.63, 6.24], [0.47, 8.16, 10.51], [7.84, 0.65, 8.44], [7.26, 11.36, 0.11], [11.5, 0.04, 8.69], [2.19, 8.36, 1.51], [1.32, 5.55, 0.57], [8.34, 4.29, 9.48], [0.04, 8.92, 7.31], [7.17, 2.64, 11.53], [10.99, 8.33, 1.67], [4.57, 6.39, 8.44], [9.86, 6.32, 11.27], [1.26, 2.46, 2.08], [6.23, 9.65, 9.26], [4.61, 1.6, 1.6], [3.63, 8.68, 4.4], [2.68, 10.73, 6.2], [8.12, 0.82, 5.16], [2.27, 7.26, 6.8], [8.79, 7.52, 3.54], [6.59, 6.77, 10.62], [6.86, 3.2, 6.76], [2.91, 11.37, 2.91], [1.92, 5.22, 9.33], [2.99, 9.44, 9.12], [9.08, 4.98, 5.19], [6.04, 10.66, 6.27], [3.66, 3.64, 6.81], [9.18, 8.82, 9.34], [6.96, 3.42, 3.5], [9.76, 2.66, 1.35], [5.29, 3.87, 9.54], [0.74, 4.63, 5.86], [4.52, 9.62, 0.15], [10.05, 2.84, 7.21], [0.29, 10.43, 4.25], [4.77, 4.61, 0.82], [3.59, 4.01, 3.63], [8.07, 8.55, 0.75], [10.64, 6.11, 8.2], [5.35, 7.29, 2.26], [11.24, 3.63, 10.53]]}}, "density": {"method": "The volume that VASP's r²SCAN gave after the learned potential's quench.", "known_error": "Against 31 measured amorphous metals it was 3% high on average, and its root-mean-square error in a change was 9%.", "g_per_cm3": 6.81}, "resistivity": {"method": "Calculated by the Kubo–Greenwood formula, in r²SCAN without spin, by our plane-wave PAW DFT code, at 500 eV on a shifted 3×3×3 mesh. The formula's delta function is broadened to a half-width of 0.1 eV at 1/e of its height. The conductivity is averaged over the axes. The structure is VASP's relaxed one, with no thermal motion, so the temperature enters only by the Fermi function. Spin–orbit coupling, localisation beyond the cell, and a real sample's impurities, voids and surfaces are left out.", "known_error": "It narrowly missed our bar on 93 measured amorphous metals with under 40% of Mn, Fe and Co. It was about 10% low on average, and the root-mean-square error of the logarithm was 26% (32% among films), against 53% for one constant. By a split made afterwards, the 71 that are based on transition metals give 21% against 28%, with 83% of clearly different pairs in the right order, where our bar is 85%. All ten that measure over 300 µΩ cm came out at 0.4 to 0.7 of that. Only one of the 93 held nitrogen, and none was a boride or phosphide of an early transition metal.", "cautions": ["Some of these results are doubtful; see the notes after them."], "at_300_k_microohm_cm": 277.0, "at_other_broadenings_microohm_cm": {"0.05 eV": 313.0, "0.2 eV": 264.0, "0.4 eV": 242.0}, "notes_on_the_results": {"cautions": ["In this cell, the program found no broadening at which the conductivity is level at 300 K.", "The ten checked alloys that were calculated at over 200 µΩ cm came out at 0.5 to 1.4 of their measured values, and mostly too low."]}}, "density_of_states": {"method": "Our sums over the same levels, in r²SCAN without spin, by our plane-wave PAW DFT code, each broadened by exp(−x²/s²) with s = 0.15 eV, and counting both spins.", "known_error": "It wasn't checked against measurements. A measured Sommerfeld coefficient is larger than the bare one, by the electrons' coupling to vibrations and spins.", "at_the_fermi_level_per_ev_and_atom": 0.5}, "run_times": ["r²SCAN ground state and Kubo–Greenwood sums in our DFT code (100 atoms): 181 s on 16 vCPUs (AMD EPYC)."]}